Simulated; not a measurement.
{"formula": "Ni3Ge2", "space_group": "Pmma", "property": "vacancy", "of": {"defect": "Ge vacancy", "site": ["Ge", "2e", 0.25, 0, 0.6796], "ends_as": "Ni on Ge's site beside a vacancy of Ni", "charge": 0}, "method": {"name": "r²SCAN supercell, relaxed in a fixed cell", "program": "dft", "known_error": "In 25 pure metals the vacancy's energy was 0.3 eV from the measured one on average and up to 1.1 eV off; no alloy or metallic compound was checked, and of magnetic compounds only two oxides, whose O vacancies were 0.3 and 0.9 eV too high."}, "notes": ["It is in a supercell of 80 atoms that repeats every 10.1 Å.", "In the compound the chemical potential of Ge is at most its element's, and wherever it is lower, the vacancy costs less by as much.", "An element's sites are numbered in the order in which the structure lists them."], "caution": "Some of these results are doubtful; see the notes after them.", "structure": {"cell": {"a": 4.941, "b": 3.787, "c": 6.688}, "sites": [["Ni", "2a", 0, 0, 0], ["Ni", "2d", 0, 0.5, 0.5], ["Ni", "2e", 0.25, 0, 0.3291], ["Ge", "2e", 0.25, 0, 0.6796], ["Ge", "2f", 0.25, 0.5, 0.129]], "relaxed_in": "r²SCAN", "starting_structure": "a calculated one from the Open Quantum Materials Database"}, "values": {"formation_energy_with_its_atom_put_in_its_element_eV": 1.83, "the_same_with_no_atom_moved_eV": 2.25, "element_as": "Ge (space group Fd-3m)", "change_of_net_moment_muB": null}, "ground_state": {"method": "r²SCAN", "program": "dft", "energy_above_hull_meV_per_atom": 10, "magnetic_order": "none"}, "notes_on_the_results": {"notes": ["Of the sites that DFT relaxed, the cheapest is Ge1.", "Relaxing moves the nearest atoms: 9 Ni by between 2.34 Å inwards and 0.08 Å outwards. One Ni atom moves into the empty site and leaves its own, so the defect is an antisite beside a vacancy of Ni. The distances that shorten by 0.4 Å or more, to under 3.6 Å, are 1 Ni–Ni from 3.37 to 2.37 Å, 3 Ni–Ni from 4.31 to 2.60 Å, 1 Ni–Ni from 4.94 to 2.59 Å, 2 Ge–Ni from 5.46 to 3.34 Å, 2 Ge–Ni from 4.37 to 3.47 Å and 1 Ge–Ni from 5.47 to 3.53 Å.", "A learned potential (PET-OMat) gave DFT its first guesses. It also pushed the atoms around this vacancy to look for other minima, and the lowest that it reached in that way led DFT to the form that counts. Such a search can miss a still lower one. Also relaxed: Ge2, 0.09 eV higher (its largest move is Ni's 0.09 Å); Ge1 from its first guess, 0.12 eV higher (its largest move is Ni's 0.16 Å).", "It came out with a moment of 1.2 μB, which isn't settled, since r²SCAN gives false moments to some non-magnetic metals.", "The remaining notes are on the crystal's structure and ground state.", "The crystal lies 10 meV per atom above another structure of this formula, one built by analogy with a form of Ni₃Sn₂, in space group Pnma."]}, "run_times": {"this_property": ["The learned potential PET-OMat, relaxations of a supercell with a vacancy (79 atoms, 2 defect positions): 96 s on 16 vCPUs (AMD EPYC).", "r²SCAN relaxation in a fixed cell, 5 runs (16 k-points): from 80 s (79 atoms, 4 steps) to 2.9 min (79 atoms, spin-polarised, 4 steps) on 16 vCPUs (Intel Xeon), summing to 9.4 min.", "r²SCAN single point, 13 runs: from 21 s (10 atoms, 1,152 k-points) to 12 min (79 atoms, 144 k-points, spin-polarised) on 16 vCPUs (Intel Xeon), summing to 47 min.", "r²SCAN single point (10 atoms, 128 k-points): 15 s on 4 vCPUs (Intel Xeon).", "Together these used 15 vCPU-hours.", "Its runs, timed or not, include those on the perfect crystal, but not any shared ones behind its element's energy."]}}